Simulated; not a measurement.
{"formula": "CsBiBeTe3", "space_group": "P2_1/m", "property": "orbital make-up of the electronic states", "method": {"name": "r²SCAN+rVV10, with Löwdin's projections of the states", "program": "our DFT code", "known_error": "In our tests on 61 crystals, our DFT code and VASP agreed within 0.05 eV on a centre and 1 point on a share nine times in ten, but another choice of orbitals often changes a share by 10 to 60% of itself, and typically moves a centre by 0.1 eV, or by 0.3 for an early metal's d and 0.7 for a metal's p."}, "notes": ["Our DFT code projects the states on free atoms' orbitals, made orthogonal by Löwdin's method, and our own script averages over energy, so counts and shares are approximate.", "A shell's centre is the mean energy of the middle 80% of its filled states, over all its element's atoms, and its marks are the means around their 10% and 90% points. Its count includes its share of the bonds, so a formally empty shell has one too.", "Energies are from the valence-band top, and states are counted down to −17 eV. A shell may have gaps between its marks, so its centre is a mean and needn't be a level. Weight in a distant band can pull a mark far out, and the centre too.", "The shares of the highest filled and the lowest empty state are means over any states that are degenerate with them. Those within 0.3 eV can differ, since a flatter band nearby can outweigh that state.", "The rest of the states lies in shells that aren't named, such as most elements' outer s, or in no orbital, as between the atoms. Most metals' empty p shells aren't projected on, so their neighbours' counts and shares take in part of that weight.", "The empty d shell of Cs isn't projected on, so the other atoms' shares take in part of that weight.", "These states are calculated without spin–orbit coupling, which would split Bi 6p, Cs 5p and Te 5p.", "The remaining notes are on the crystal's structure and ground state.", "Without spin–orbit coupling, the gap in r²SCAN+rVV10 of a compound of Pb, Bi or Po can be far wider than the real one, as it is in PbTe and Bi₂Te₃.", "With spin–orbit coupling a gap in r²SCAN+rVV10 is usually too narrow, so it needn't be nearer the real one than the gap without."], "structure": {"cell": {"a": 10.343, "b": 4.316, "c": 10.627, "beta": 110.9}, "sites": [["Cs", "2e", 0.2456, 0.25, 0.2058], ["Bi", "2e", 0.129, 0.25, 0.6675], ["Be", "2e", 0.6049, 0.25, 0.0755], ["Te", "2e", 0.4644, 0.25, 0.8299], ["Te", "2e", 0.8216, 0.25, 0.5257], ["Te", "2e", 0.8539, 0.25, 0.1174]], "relaxed_in": "r²SCAN+rVV10", "starting_structure": "a calculated one from the Alexandria database"}, "values": {"filled_shells": {"Cs 5p": {"electrons_per_atom": 6.0, "centre_eV": -8.59, "lower_mark_eV": -8.9, "upper_mark_eV": -8.4}, "Bi 6s": {"electrons_per_atom": 2.0, "centre_eV": -10.25, "lower_mark_eV": -12.5, "upper_mark_eV": -3.4}, "Bi 6p": {"electrons_per_atom": 2.5, "centre_eV": null, "lower_mark_eV": null, "upper_mark_eV": -1.6}, "Te 5s": {"electrons_per_atom": 1.7, "centre_eV": -10.33, "lower_mark_eV": -11.7, "upper_mark_eV": -7.0}, "Te 5p": {"electrons_per_atom": 4.5, "centre_eV": -1.8, "lower_mark_eV": -4.0, "upper_mark_eV": -0.5}}, "shares_within_0.3_eV_of_the_valence_band_top_percent": {"Te 5p": 88, "Bi 6s": 7, "Bi 6p": 1, "the rest": 4}, "shares_within_0.3_eV_of_the_conduction_band_bottom_percent": {"Bi 6p": 45, "Te 5p": 20, "Te 5s": 6, "the rest": 28}, "shares_of_the_highest_filled_state_percent": {"Te 5p": 86, "Bi 6s": 9, "Bi 6p": 1, "the rest": 4}, "shares_of_the_lowest_empty_state_percent": {"Bi 6p": 44, "Te 5p": 18, "Te 5s": 8, "the rest": 29}}, "ground_state": {"method": "r²SCAN+rVV10", "program": "our DFT code", "energy_above_hull_meV_per_atom": 41, "magnetic_order": "none"}, "notes_on_the_results": {"notes": ["Part of Bi 6p lies far down, among the s bands, which pull its lower mark down to −8.8 eV, and can pull its centre too, which comes out at −3.35 eV, so neither is given as a value.", "The highest energy at which Cs 5p holds most of the states is −8.27 eV, with no empty range between that and the next filled states."]}, "run_times": {"this_property": ["Our DFT code, r²SCAN+rVV10 single point with density of states (12 atoms, 54 k-points, 468-point k-mesh for the density of states): 73 s on 16 vCPUs (Intel Xeon)."]}}